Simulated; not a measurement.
{"formula": "PbUZrO6", "space_group": "P-31c", "property": "effective masses", "method": {"name": "r²SCAN without spin–orbit coupling or phonons, as the bare bands' conductivity masses, averaged over each edge's carriers at 300 K", "program": "The DFT code and BoltzTraP2 26.3.1"}, "notes": ["A carrier's mass is the harmonic mean over directions.", "The distance to the next band is the least at one k-point, among the states within 0.1 eV of the edge.", "A density-of-states mass gives the effective density of states at 300 K, and can lie under the conductivity mass where a band isn't parabolic.", "Values are capped at 50 mₑ. A heavier mass is only rough, and the interpolation's noise can make it far too light.", "In reality an actinide's 5f bands are much changed by spin–orbit coupling and by correlation, which are left out, so the figures for any edge that is made of them are only a rough guide.", "The remaining notes are on the crystal's structure and ground state.", "Where empty 5f levels set the gap, that in r²SCAN can be far narrower than a hybrid functional's, and we haven't tested it against measurement.", "With spin–orbit coupling a gap in r²SCAN is usually too narrow, so it needn't be nearer the real one than the gap without."], "caution": "Some of these results are doubtful; see the notes after them.", "values": {"electron_mass_mₑ": "over 50", "electron_masses_by_direction_mₑ": {"in the ab plane": 44, "along c": "over 50"}, "electron_density_of_states_mass_mₑ": 20, "effective_density_of_conduction_states_at_300_K_per_cm3": 2.2e+21, "conduction_bottom_at": "Γ", "distance_to_the_next_conduction_band_eV": 0.0, "hole_mass_mₑ": 1.3, "hole_masses_by_direction_mₑ": {"in the ab plane": 2.4, "along c": 0.65}, "hole_density_of_states_mass_mₑ": 1.5, "effective_density_of_valence_states_at_300_K_per_cm3": 4.4e+19, "valence_top_at": "Γ", "distance_to_the_next_valence_band_eV": 0.74}, "structure": {"cell": {"a": 5.693, "c": 10.229}, "sites": [["Pb", "2b", 0, 0, 0], ["U", "2c", "1/3", "2/3", 0.25], ["Zr", "2d", "2/3", "1/3", 0.25], ["O", "12i", 0.0027, 0.3742, 0.1444]], "relaxed_in": "r²SCAN", "starting_structure": "a calculated one from the Alexandria database"}, "ground_state": {"method": "r²SCAN", "program": "dft", "energy_above_hull_meV_per_atom": 82, "magnetic_order": "none"}, "notes_on_the_results": {"notes": ["Electrons, whose edge lies at Γ: 44.2 mₑ in the ab plane and 75 along c, with a harmonic mean of 51. Their density-of-states mass, with all bands and valleys, is 19.7 mₑ. At the edge's own wavevector, the next band lies 0.06 eV higher. Among the states within 0.1 eV of the edge, that vertical distance falls to zero."], "on_the_method": {"known_error": "We have no test on bands as narrow as its electrons', whose masses depend strongly on the functional, and whose real carriers often hop as small polarons."}}, "run_times": {"this_property": ["r²SCAN single point with band energies (18 atoms, 48 k-points, bands at 35 k-points): 34 s on 4 vCPUs (Intel Xeon).", "r²SCAN single point with band energies, 4 runs (18 atoms, 48 k-points): from 7 s (bands at 149 k-points) to 37 s (bands at 320 k-points) on 16 vCPUs, summing to 68 s.", "BoltzTraP2, band interpolation and Boltzmann transport (18 atoms, 4 bands, 288 irreducible k-points): 3 s on 4 vCPUs (AMD EPYC).", "Together these used 21 vCPU-minutes."]}}